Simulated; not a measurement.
{"formula": "Cs2NaCrF6", "space_group": "R-3m", "property": "magnetic ordering temperature, exchange couplings and magnons", "method": {"name": "r²SCAN+U (U = 1 eV on Cr) fit to collinear orders' energies, with a classical Monte Carlo", "program": "The DFT code and UppASD 6.0.2", "known_error": "On oxides and fluorides with a U it was mostly too low, and came within a quarter of the measured ordering temperature for 7 of 9 in our first test but only 1 of 11 in a second, where it gave 0.1 to 2 times the measured one, and it was far too high for a ferromagnetic iodide."}, "notes": ["These values belong to the calculated collinear order, which may well not be the real one, and another order would have others.", "The couplings are from the energies of collinear orders, with the relaxed crystal held. 11 runs were made, in cells of up to 40 atoms. The k-meshes have 16 to 32 points.", "The model leaves out anisotropy, which can hold a collinear order against a small gain.", "The Curie–Weiss temperature is much rougher than an ordering temperature, and can have the wrong sign where couplings compete.", "A coupling's neighbours are the number of such pairs that an atom of its first site has, on average.", "With the same couplings, quantum spins S would have mean-field and Curie–Weiss temperatures (S + 1)/S times as large as these classical ones.", "With a U the couplings and magnons may still be too strong. Classical spins order too low, which can hide that in the temperature.", "An element's sites are numbered as they come in the structure.", "The remaining notes are on the crystal's structure and ground state.", "In our tests on five chlorides and bromides, the gap in r²SCAN with a U was up to 1.5 eV too narrow. We have tested no fluoride, whose gap may be several eV too narrow.", "r²SCAN+U can choose the wrong magnetic order, or give one to a crystal that really has none."], "caution": "Some of these results are doubtful; see the notes after them.", "structure": {"cell": {"a": 6.232, "c": 30.254}, "sites": [["Cs", "6c", 0, 0, 0.1279], ["Cs", "6c", 0, 0, 0.2822], ["Na", "6c", 0, 0, 0.4033], ["Cr", "3a", 0, 0, 0], ["Cr", "3b", 0, 0, 0.5], ["F", "18h", 0.142, 0.858, 0.4617], ["F", "18h", 0.1471, 0.8529, 0.0362]], "relaxed_in": "r²SCAN+U (U = 1 eV on Cr)", "starting_structure": "a measured one from the Crystallography Open Database"}, "values": {"curie_temperature_K": null, "mean_field_temperature_K": null, "curie_weiss_temperature_K": -0.048, "model_keeps_the_order": false, "magnon_bandwidth_meV": null, "mean_spins_with_what_they_induce_μB": {"Cr1": 3.0, "Cr2": 3.0}, "chief_couplings": [{"pair": "Cr1–Cr2", "distance_Å": 6.19, "neighbours": 6, "J_meV": 0.01}, {"pair": "Cr1–Cr2", "distance_Å": 8.79, "neighbours": 6, "J_meV": 0.0}, {"pair": "Cr1–Cr1", "distance_Å": 6.23, "neighbours": 6, "J_meV": -0.02}, {"pair": "Cr2–Cr2", "distance_Å": 6.23, "neighbours": 6, "J_meV": -0.01}]}, "ground_state": {"method": "r²SCAN+U", "program": "dft", "energy_above_hull_meV_per_atom": 0, "magnetic_order": "ferromagnetic", "kind_of_order_is_decided_in_this_method": false}, "notes_on_the_results": {"notes": ["They are fitted to E = −Σ J e·e over pairs of unit vectors, so a positive J favours parallel spins. There are 4 couplings, out to 8.8 Å, which take in those of longer bonds. The fit misses the energies by 0.00 meV per spin, where those energies span 0.09 meV per spin.", "All of one atom's couplings add up to: Cr1 −0.03, Cr2 0.00 meV.", "Cooled in UppASD, the model ends in a spiral or canted state, 0.03 meV per spin below this order. In that state the Cr1–Cr2 pairs at 6.19 Å that are parallel in this order have a mean cosine of +0.24, and the Cr1–Cr1 pairs at 6.23 Å that are parallel in this order have a mean cosine of −0.41.", "In a classical Monte Carlo (UppASD) the cooled state orders at 0.07 K, against 0.18 K in mean field. Since that state isn't the collinear order that was calculated, neither of its temperatures is given as a value. Many other orders have almost the same energy, and the order in which the simulated sample began may only be frozen in, so the Monte Carlo's figure is an upper bound.", "The remaining notes are on the crystal's structure and ground state.", "The magnetic order is undecided, since the lowest states are too close to rank with confidence."]}, "run_times": {"this_property": ["r²SCAN+U single point, 4 runs (spin-polarised): from 14 s (20 atoms, 32 k-points) to 34 s (40 atoms, 16 k-points) on 4 vCPUs (AMD EPYC), summing to 93 s.", "r²SCAN+U single point, 7 runs (40 atoms, spin-polarised): from 14 s (18 k-points) to 20 s (16 k-points) on 16 vCPUs (AMD EPYC), summing to 1.9 min.", "UppASD, classical Heisenberg Monte Carlo temperature scan with the model's ground state (2 spins and 18 couplings per cell, supercells of some thousands of spins): 32 s on 16 vCPUs (AMD EPYC).", "Together these used 45 vCPU-minutes."]}}